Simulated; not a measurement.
{"formula": "Ba2VCl6", "space_group": "P2_1/c", "property": "a calculation that gave no result", "of": {"calculation": "magnetocrystalline anisotropy", "settings": {"functional": "r2SCAN", "self-consistent": false}}, "method": {"name": "magnetocrystalline anisotropy, for the crystal as relaxed in r²SCAN+U+rVV10 (U = 1 eV on V)", "program": "dft"}, "notes": ["The remaining notes are on the crystal's structure and ground state.", "In our tests on five chlorides and bromides, the gap in r²SCAN with a U was up to 1.5 eV too narrow.", "r²SCAN+U+rVV10 can choose the wrong magnetic order, or give one to a crystal that really has none."], "caution": "The crystal's structure or ground state is in some doubt; see the notes after the results.", "structure": {"cell": {"a": 6.508, "b": 7.826, "c": 11.426, "beta": 122.95}, "sites": [["Ba", "4e", 0.2859, 0.1003, 0.7418], ["V", "2a", 0, 0, 0], ["Cl", "4e", 0.1706, 0.0179, 0.2534], ["Cl", "4e", 0.2066, 0.7132, 0.0455], ["Cl", "4e", 0.3614, 0.1656, 0.0417]], "relaxed_in": "r²SCAN+U+rVV10 (U = 1 eV on V)", "starting_structure": "a calculated one from the Alexandria database"}, "ground_state": {"method": "r²SCAN+U+rVV10", "program": "dft", "energy_above_hull_meV_per_atom": 3, "magnetic_order": "antiferromagnetic", "kind_of_order_is_decided_in_this_method": false}, "notes_on_the_results": {"notes": ["The anisotropy is not settled, since second variation comes out unstable, and self-consistent runs alone aren't made for an order of so low a symmetry. The finest k-mesh has 24 points, with a smearing of 0.05 eV. An unstable response may be the method's fault, or the calculated collinear order may be no minimum.", "The remaining notes are on the crystal's structure and ground state.", "The magnetic order is undecided, since the lowest states are too close to rank with confidence.", "The gap depends on the order: in r²SCAN+U+rVV10 and on the same k-points, another state, with a net moment of 3.0 μB per formula unit, has a gap that is 0.12 eV narrower."]}, "run_times": {"this_calculation": ["r²SCAN single point with force-theorem magnetic anisotropy, stopped by an error, 3 runs (18 atoms, 24 k-points, spin-polarised): 75 to 87 s each on 16 vCPUs (Intel Xeon), summing to 4.1 min.", "r²SCAN single point (18 atoms, 24 k-points, spin-polarised): 25 s on 16 vCPUs (Intel Xeon).", "pymatgen, Ewald sums of magnetic dipoles: 1 s on 4 vCPUs (AMD EPYC).", "Together these used 73 vCPU-minutes."]}}